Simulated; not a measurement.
{"formula": "Hf2TaNbC4", "space_group": "P2/m", "property": "optical response and colour of a metal", "method": {"name": "r²SCAN", "program": "dft", "known_error": "In our tests on 21 metals, its reflectance near 633 nm missed the measured one by 4 percentage points in the median, but by 19 to 28 in copper, TiN and AuAl₂, and in an earlier test by 38 in VN."}, "notes": ["The spectrum is that of independent particles, without local fields or spin–orbit coupling. The free electrons' damping isn't calculated, but taken as 0.1 eV. The transitions between bands are smeared by 0.1 eV, and their lifetimes, which would smooth peaks and dips, are left out.", "A reflectance is a flat surface's at normal incidence, and the colour is that of its mirror reflection in daylight. They and ε are means over polarisations. The film is free-standing and has that mean ε, and the sunlight is AM1.5G. The sphere is far smaller than the wavelength, and a value for a range is a mean over photon energy. The dip is the lowest clear local minimum from 390 to 750 nm, and its place is only rough.", "The lowest plasmon is taken as the first energy at which ε₁ rises through zero with an ε₂ under 2, or under 5 if that zero is sharp. The strongest peak of energy loss can lie far higher. Over 8 eV ε₁ often grazes zero, so the plasmon can be many eV wide, and another zero could have counted. Its energy hasn't been tested against measurement."], "structure": {"cell": {"a": 5.567, "b": 3.213, "c": 5.582, "beta": 109.46}, "sites": [["Hf", "1a", 0, 0, 0], ["Hf", "1e", 0.5, 0.5, 0], ["Ta", "1f", 0, 0.5, 0.5], ["Nb", "1g", 0.5, 0, 0.5], ["C", "2m", 0.2454, 0, 0.7412], ["C", "2n", 0.2511, 0.5, 0.2579]], "relaxed_in": "r²SCAN", "starting_structure": "a calculated one from the Alexandria database"}, "values": {"unscreened_plasma_energy_of_free_electrons_eV": 6.0, "least_unscreened_plasma_energy_over_polarisations_eV": 5.91, "polarisation_of_plasmon_and_onset": "none, as they are those of the mean ε", "lowest_plasmon_eV": 22.35, "interband_onset_eV": null, "reflectance_percent": {"450 nm": 34, "550 nm": 26, "633 nm": 29, "650 nm": 31}, "permittivity_at_633_nm": {"ε1": 1.4, "ε2": 5.7}, "dip_in_reflectance": {"wavelength_nm": 580, "reflectance_percent": 26}, "interband_ε2": {"0.5 eV": 50, "0.75 eV": 16, "1 eV": 9.6, "1.25 eV": 7.8, "1.5 eV": 6.3, "2 eV": 5.3, "3 eV": 11, "5 eV": 15}, "colour_CIELAB": {"L*": 59, "a*": 5, "b*": -9, "C*": 11}, "sunlight_absorbed_by_an_opaque_piece_percent": 46, "daylight_through_a_10_nm_film_percent": 55, "width_of_hyperbolic_range_eV": 0.0, "absorption_of_a_small_sphere_in_water_um2_per_um3": {"400 to 700 nm": 14, "700 to 1350 nm": 12}, "mean_interband_ε2_from_800_to_2500_nm": 14}, "ground_state": {"method": "r²SCAN", "program": "dft", "energy_above_hull_meV_per_atom": 0, "magnetic_order": "none"}, "notes_on_the_results": {"notes": ["The free electrons' plasma energy is 6.00 eV (6.1 nearly perpendicular to the ab plane, 6.0 at 4° from a and 5.9 along b). The mean ε₁ first rises through zero at 1.86 eV, but with an ε₂ of 5.8 that is too damped to count as a plasmon. The lowest zero that is sharp, or has little loss, is the plasmon at 22.35 eV.", "Up to 8 eV, the mean ε₂ of the transitions between bands has local peaks of 13 at 3.2 eV and 15 at 5.0 eV. It is already over 1 at 0.3 eV, the lowest energy that is looked at, so no onset is given. A clear window, in which it stays under 1 just above the plasmon, is looked for only where the plasmon lies under 5 eV.", "Between 0.5 and 5 eV, a small sphere of it in water absorbs with its most prominent peak at 1.72 eV, where its cross-section for each volume is 29 μm² per μm³ and ε is −2.7 + 6.3i for the polarisation that absorbs most. The sphere's plasmon needs ε₁ near −3.5 and a small ε₂.", "From 6.25 eV to 6.89 eV, ε₁ is negative for one polarisation and positive for another, and that is the widest of several such stretches. But to count as hyperbolic it has to be larger in size than ε₂ in both, and no such range is 0.05 eV wide. Within that stretch it comes nearest at 6.45 eV, where ε is −0.55 + 9.2i perpendicular to the ab plane and 0.58 + 9.7i along a."]}, "run_times": {"this_property": ["r²SCAN single point with independent-particle optics (8 atoms, 616 k-points, 308-point k-mesh for the optics, 99 bands, k·p interpolation between the k-points): 2.7 min on 4 vCPUs (AMD EPYC)."]}}